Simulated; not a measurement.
{"formula": "NiBr3", "space_group": "R-3", "property": "band gap", "method": {"name": "HSE06, without phonons or spin–orbit coupling", "program": "dft", "known_error": "In our tests HSE06 and r²SCAN disagreed on which magnets are half-metals, as on Co₂MnSi and Co₂FeSi, and we have no test of one spin's gap against measurement."}, "notes": ["HSE06 exaggerates a metal's splitting of the spins, and can make a half-metal of one that really has no such gap, or no moments.", "The calculation keeps the crystal's symmetry, so it could miss a gap that needs orbitals or charges to order, or atoms to pair.", "The remaining notes are on the crystal's structure and ground state.", "r²SCAN+U+rVV10 can choose the wrong magnetic order, or give one to a crystal that really has none."], "caution": "The crystal's structure or ground state is in some doubt; see the notes after the results.", "values": {"band_gap_eV": 0.0, "gap_of_one_spin_eV": 3.2, "sizes_of_the_largest_moments_within_atomic_spheres_μB": {"Ni": 1.4}}, "structure": {"cell": {"a": 6.159, "c": 18.452}, "sites": [["Ni", "6c", 0, 0, 0.1662], ["Br", "18f", 0.0019, 0.3508, 0.4213]], "relaxed_in": "r²SCAN+U+rVV10 (U = 2.4 eV on Ni)", "starting_structure": "a calculated one, made by putting other elements into a structure from the Materials Project or the Crystallography Open Database and relaxing it with the learned potential PET-OMat"}, "ground_state": {"method": "r²SCAN+U+rVV10", "program": "dft", "energy_above_hull_meV_per_atom": 163, "band_gap_eV": 0.0, "magnetic_order": "ferromagnetic", "kind_of_order_is_decided_in_this_method": false}, "notes_on_the_results": {"notes": ["It is a half-metal in HSE06: the minority spin has a gap of 3.20 eV, with the Fermi level about 0.4 eV above the gap's lower edge.", "In r²SCAN+U+rVV10 it is a half-metal too.", "The remaining notes are on the crystal's structure and ground state.", "The magnetic order is undecided, since the lowest states are too close to rank with confidence.", "The crystal comes out as a metal with its U, which suits insulators: a U favours moments, and an order of charges or orbitals that would open a gap can be missed."]}, "run_times": {"this_property": ["HSE06 single point with band energies, 2 runs (8 atoms, 81 k-points, bands at 12 k-points, spin-polarised): 61 s to 1.7 min each on 16 vCPUs (Intel Xeon).", "PBEsol+U single point, 6 runs (8 atoms, 16 k-points, spin-polarised): 6 to 44 s each on 4 vCPUs (Intel Xeon), summing to 91 s.", "PBEsol+U search for the lowest filling of the orbitals (8 atoms, 16 k-points, spin-polarised, light settings): 6 s on 4 vCPUs (Intel Xeon).", "Together these used 50 vCPU-minutes."]}}